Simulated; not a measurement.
{"formula": "TaNi2", "space_group": "I4/mmm", "property": "Bader charges", "method": {"name": "r²SCAN, with Bader's analysis of the density", "program": "our DFT code", "known_error": "In our tests on over 100 crystals, our DFT code's and VASP's mean charges of an element differed by 0.01 e in the median, and by about 0.3 e at most, in perchlorates, where our DFT code's match a calculation with all the electrons."}, "notes": ["A Bader charge is not an oxidation state: in a salt it's usually smaller, and in an alloy it also counts how the atoms share the space.", "Our own script averages the atoms' charges, and gives any maximum of the density on a bond between two like atoms of a non-metal or metalloid to those atoms.", "Electrons between the atoms, as in an electride, count as an atom's unless the density has a maximum there.", "The values leave out spin–orbit coupling."], "structure": {"cell": {"a": 3.145, "c": 7.826}, "sites": [["Ta", "2a", 0, 0, 0], ["Ni", "4e", 0, 0, 0.3336]], "relaxed_in": "r²SCAN", "starting_structure": "a measured one from the Crystallography Open Database"}, "values": {"mean_charges_e": {"Ta": 1.28, "Ni": -0.64}, "mean_basin_volumes_Å3": {"Ta": 13.1, "Ni": 12.8}}, "ground_state": {"method": "r²SCAN", "program": "our DFT code", "energy_above_hull_meV_per_atom": 4, "magnetic_order": "none"}, "run_times": {"this_property": ["Our DFT code, r²SCAN single point with Bader charges (3 atoms, 5,400 k-points): 8 s on 4 vCPUs (AMD EPYC)."]}}